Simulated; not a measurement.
{"formula": "HfFeB2", "space_group": "Pnma", "property": "electric field gradients and quadrupole couplings", "method": {"name": "r²SCAN", "program": "dft", "known_error": "In our tests on 74 crystals, none a known magnet or with a U, 83 quadrupole couplings lay typically 10% from the measured ones, but small ones can be far off, and in four salts with nearly degenerate d orbitals Fe's Mössbauer splittings were mostly 1.6 to 3 times too large."}, "notes": ["The gradients are for atoms at rest. Vzz is the tensor's principal value of largest size. A coupling is the size of eQVzz/h, for the isotope's tabulated quadrupole moment Q (Stone, IAEA, INDC(NDS)-0833, 2021). A site's number counts its element's sites in the structure's order.", "Spin–orbit coupling is left out, which can move the gradients at and beside Hf. In our tests it moved some heavy elements' by next to nothing, and Bi's in Bi₂Se₃ by over half.", "The gradients are those of the magnetic state, whose order, uneven filling of the orbitals or slight distortion can give a site a gradient or an asymmetry that the structure's symmetry forbids. Where it makes a site's atoms differ, the largest is given. An NQR line leaves out the hyperfine field of that order, which would split it.", "The remaining notes are on the crystal's structure and ground state.", "r²SCAN puts the magnetic metals Cr, Fe and Co too low in energy beside many of their compounds, so one that has been made can seem unstable, most of all where that element is among its competing phases.", "r²SCAN can give a metal moments that are too large, or that the real one lacks, and can choose the wrong order."], "caution": "Some of these results are doubtful; see the notes after them.", "structure": {"cell": {"a": 5.606, "b": 3.283, "c": 9.04}, "sites": [["Hf", "4c", 0.1252, 0.25, 0.1374], ["Fe", "4c", 0.1253, 0.25, 0.4427], ["B", "4c", 0.0315, 0.25, 0.6744], ["B", "4c", 0.2124, 0.25, 0.8356]], "relaxed_in": "r²SCAN", "starting_structure": "a calculated one from the Alexandria database"}, "values": {"sites": {"Hf": {"Vzz_1e21_V_per_m2": -4.88, "asymmetry": 0.98, "isotope": "177Hf", "quadrupole_coupling_size_MHz": 398, "highest_NQR_line_MHz": 76.4}, "Fe": {"Vzz_1e21_V_per_m2": 4.38, "asymmetry": 0.37}, "B1": {"Vzz_1e21_V_per_m2": -0.27, "asymmetry": 0.09, "Vzz_axis": "towards a neighbouring B", "isotope": "11B", "quadrupole_coupling_size_MHz": 0.264, "highest_NQR_line_MHz": 0.132}, "B2": {"Vzz_1e21_V_per_m2": 0.35, "asymmetry": 0.57, "Vzz_axis": "at 61° to its shortest bond (to B)", "isotope": "11B", "quadrupole_coupling_size_MHz": 0.34, "highest_NQR_line_MHz": 0.179}}}, "ground_state": {"method": "r²SCAN", "program": "dft", "energy_above_hull_meV_per_atom": 159, "magnetic_order": "ferromagnetic"}, "notes_on_the_results": {"notes": ["By Löwdin's projections, B1's p orbital along the axis of Vzz holds 0.90 electrons, and the two across it 0.93 each on average; B2's p orbital along the axis of Vzz holds 0.92 electrons, and the two across it 0.92 each on average. These counts move charge from anions to cations, so they compare only between sites with like neighbours, and to about 0.03 electron. In our tests an imbalance of under 0.2 electron followed the gradient poorly.", "At Hf and Fe, a coarser mesh of k-points may change the gradient by up to a quarter, or by 0.04 × 10²¹ V/m² where it is small.", "Where the asymmetry is near 1, Vzz's sign and axis say little."]}, "run_times": {"this_property": ["r²SCAN single point with electric field gradients, 2 runs (16 atoms, spin-polarised): 61 s (528 k-points) and 64 s (1,120 k-points) on 16 vCPUs.", "r²SCAN single point (16 atoms, 528 k-points, spin-polarised): 96 s on 16 vCPUs (Intel Xeon).", "Together these used 59 vCPU-minutes."]}}